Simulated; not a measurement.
{"formula": "Sr2VO(PO4)2", "space_group": "Cc", "property": "surface energy and band edges", "of": {"face": "(1 0 -1)", "terminations": ["2 O, with O at 0.42 Å beneath it as cut", "2 O, with 2 O at 0.48 Å and Sr2VOP2 at 1.09 Å beneath it as cut"]}, "method": {"name": "r²SCAN+U (U = 1 eV on V) on a slab, with HSE06 for the band edges that are marked so", "program": "dft", "known_error": "Magnets with a gap are untested, and on ten faces of other crystals ionisation energies were on average 0.8 eV too low in r²SCAN and 0.4 eV off in HSE06, and up to 1.7 and 1.1 too low. No slab in those tests had a U."}, "notes": ["The slab was started in the crystal's magnetic order, and no other was tried at the face.", "The band edges are the crystal's own, and leave out the face's states in the gap, which either side may hold.", "The moments are sizes, for each element's outermost atoms, however deep those lie. Each is within a sphere whose radius is about 0.4 of its atom's shortest bond, so a change in that bond at the face changes the value by that alone.", "The cut breaks 10.8 Sr–O (2.50 to 2.66 Å) and 3.6 V–O (2.02 to 2.03 Å) bonds per nm², for the two new faces together.", "The slab's two sides differ, so its energy and stress are their means, and any pair of numbers is in the order of the terminations.", "In the slab's middle, the orbitals that have a U started from the crystal's own filling. Near its faces they went on from a thinner slab's, which had started from that too. The free atoms were slightly shaken. The outer ions' other fillings weren't searched, and one may lie lower.", "The slab is bare and stoichiometric. A learned potential (PET-OMat) chose its cut and starting positions, from which r²SCAN+U relaxed it, with its middle held. A reconstruction may have been missed.", "The remaining notes are on the crystal's structure and ground state.", "r²SCAN+U can choose the wrong magnetic order, or give one to a crystal that really has none.", "A U can give moments to a compound with one d electron that really has none, as it does the metal SrVO₃, and VO₂, whose ions really pair."], "caution": "Some of these results are doubtful; see the notes after them.", "structure": {"cell": {"a": 7.361, "b": 15.831, "c": 6.732, "beta": 120.66}, "sites": [["Sr", "4a", 0, 0.042, 0], ["Sr", "4a", 0.0019, 0.3756, 0.4988], ["V", "4a", 0.2283, 0.2453, 0.2283], ["P", "4a", 0.0019, 0.1638, 0.5028], ["P", "4a", 0.0027, 0.4221, 0.0016], ["O", "4a", 0.0033, 0.2095, 0.0089], ["O", "4a", 0.1093, 0.1075, 0.7177], ["O", "4a", 0.1265, 0.3629, 0.217], ["O", "4a", 0.1607, 0.2227, 0.4806], ["O", "4a", 0.1652, 0.4765, 0.9871], ["O", "4a", 0.3389, 0.0251, 0.518], ["O", "4a", 0.3468, 0.275, 0.0242], ["O", "4a", 0.3824, 0.1365, 0.285], ["O", "4a", 0.3921, 0.3927, 0.7886]], "relaxed_in": "r²SCAN+U (U = 1 eV on V)", "starting_structure": "a calculated one from the Materials Project", "slab": {"atoms": 168, "thickness_A": 18.3, "surface_cell": {"a": 7.0, "b": 15.83, "gamma": 90.0}}}, "values": {"mean_surface_energy_J_per_m2": 0.63, "ionisation_energy_eV": [5.93, 5.74], "electron_affinity_eV": [4.53, 4.34], "ionisation_energy_hse06_eV": [7.03, 6.84], "electron_affinity_hse06_eV": [4.07, 3.88], "empty_surface_states_below_conduction_bottom_eV": 0.54, "mean_tensile_surface_stress_averaged_over_directions_N_per_m": 1.1, "outer_atoms_move_out_from_slab_middle_A": [{"O": -0.2}, {"O": -0.21}], "moment_within_spheres_of_topmost_atoms_μB": [{"V": 0.76}, {"V": 0.75}], "their_moment_within_spheres_in_the_crystal_μB": [{"V": 0.75}, {"V": 0.75}]}, "ground_state": {"method": "r²SCAN+U", "program": "dft", "energy_above_hull_meV_per_atom": 0, "magnetic_order": "ferromagnetic", "kind_of_order_is_decided_in_this_method": false}, "notes_on_the_results": {"notes": ["In HSE06 the crystal and the slab may have their open shells in different states, so its band edges are less sure.", "The remaining notes are on the crystal's structure and ground state.", "The magnetic order is undecided, since the lowest states are too close to rank with confidence.", "The gap depends on the order: in r²SCAN+U and on the same k-points, another state, with opposed spins and no net moment, has a gap that is 0.11 eV wider."]}, "run_times": {"this_property": ["The learned potential PET-OMat, first guess at the structure, which DFT may not use (28 atoms): 14 s on 4 vCPUs (AMD EPYC).", "The learned potential PET-OMat, screening and relaxations of candidate slabs, 4 runs: from 2.7 min (at most 96 atoms, 1 face) to 9.7 min (at most 96 atoms, 8 faces) on 16 vCPUs, summing to 27 min.", "r²SCAN+U single point, 16 runs (spin-polarised): from 13 s (28 atoms, 36 k-points) to 14 min (84 atoms, 56 k-points, cell with vacuum) on 16 vCPUs, summing to 58 min.", "r²SCAN+U single point (168 atoms, 32 k-points, spin-polarised, cell with vacuum): 15 min on 32 vCPUs (AMD EPYC).", "r²SCAN+U relaxation in a fixed cell, 9 runs (spin-polarised): from 56 s (28 atoms, 36 k-points, 6 steps) to 21 min (168 atoms, 8 k-points, cell with vacuum, 7 steps) on 16 vCPUs, summing to 43 min.", "r²SCAN+U single point with band energies, 3 runs (spin-polarised): from 21 s (28 atoms, 3×3×3 k-mesh, bands at 1 k-point) to 19 min (168 atoms, 10 k-points, bands at 17 k-points, cell with vacuum) on 16 vCPUs, summing to 23 min.", "HSE06 single point with band energies (28 atoms, 3×3×3 k-mesh, bands at 6 k-points, spin-polarised): 60 s on 16 vCPUs (AMD EPYC).", "HSE06 single point (112 atoms, 6 k-points, spin-polarised, cell with vacuum): 4.2 h on 32 vCPUs (Intel Xeon).", "HSE06 single point (56 atoms, 4 k-points, spin-polarised, cell with vacuum): 19 min on 16 vCPUs (AMD EPYC).", "Together these used 189 vCPU-hours.", "These runs were for 3 cuts of its faces together."]}}